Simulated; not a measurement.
{"formula": "ZrGaSb", "space_group": "Fdd2", "property": "optical response and colour of a metal", "method": {"name": "r²SCAN", "program": "dft", "known_error": "In our tests on 21 metals, its reflectance near 633 nm missed the measured one by 4 percentage points in the median, but by 19 to 28 in copper, TiN and AuAl₂, and in an earlier test by 38 in VN."}, "notes": ["The spectrum is that of independent particles, without local fields or spin–orbit coupling. The free electrons' damping isn't calculated, but taken as 0.1 eV. The transitions between bands are smeared by 0.1 eV, and their lifetimes, which would smooth peaks and dips, are left out.", "A reflectance is a flat surface's at normal incidence, and the colour is that of its mirror reflection in daylight. They and ε are means over polarisations. The film is free-standing and has that mean ε, and the sunlight is AM1.5G. The sphere is far smaller than the wavelength, and a value for a range is a mean over photon energy.", "The lowest plasmon is taken as the first energy at which ε₁ rises through zero with an ε₂ under 2, or under 5 if that zero is sharp. The strongest peak of energy loss can lie far higher. Over 8 eV ε₁ often grazes zero, so the plasmon can be many eV wide, and another zero could have counted. Its energy hasn't been tested against measurement."], "values": {"unscreened_plasma_energy_of_free_electrons_eV": 4.47, "least_unscreened_plasma_energy_over_polarisations_eV": 4.36, "polarisation_of_plasmon_and_onset": "none, as they are those of the mean ε", "lowest_plasmon_eV": 16.42, "interband_onset_eV": null, "reflectance_percent": {"450 nm": 51, "550 nm": 52, "633 nm": 54, "650 nm": 54}, "permittivity_at_633_nm": {"ε1": 3.7, "ε2": 24}, "interband_ε2": {"0.5 eV": 30, "0.75 eV": 35, "1 eV": 33, "1.25 eV": 27, "1.5 eV": 28, "2 eV": 23, "3 eV": 19, "5 eV": 13}, "colour_CIELAB": {"L*": 78, "a*": 1, "b*": 1, "C*": 2}, "sunlight_absorbed_by_an_opaque_piece_percent": 44, "daylight_through_a_10_nm_film_percent": 21, "width_of_hyperbolic_range_eV": 0.0, "absorption_of_a_small_sphere_in_water_um2_per_um3": {"400 to 700 nm": 11, "700 to 1350 nm": 4.6}, "mean_interband_ε2_from_800_to_2500_nm": 31}, "structure": {"cell": {"a": 5.493, "b": 9.614, "c": 9.335}, "sites": [["Zr", "8a", 0, 0, 0], ["Ga", "8a", 0, 0, 0.3269], ["Sb", "8a", 0, 0, 0.6613]], "relaxed_in": "r²SCAN", "starting_structure": "a calculated one from the Alexandria database"}, "ground_state": {"method": "r²SCAN", "program": "dft", "energy_above_hull_meV_per_atom": 90, "magnetic_order": "none"}, "notes_on_the_results": {"notes": ["The free electrons' plasma energy is 4.47 eV (4.6 along a, 4.4 along b and 4.4 along c). The mean ε₁ first rises through zero at 0.74 eV, but with an ε₂ of 39 that is too damped to count as a plasmon. The lowest zero that is sharp, or has little loss, is the plasmon at 16.42 eV.", "Up to 8 eV, the mean ε₂ of the transitions between bands has a local peak of 36 at 0.8 eV. It is already over 1 at 0.3 eV, the lowest energy that is looked at, so no onset is given. A clear window, in which it stays under 1 just above the plasmon, is looked for only where the plasmon lies under 5 eV.", "At 633 nm, depending on the polarisation, it reflects 54% along a, 52% along b and 57% along c, a contrast of 5 points.", "The absorption of a small sphere of it in water has no strong, clear peak between 0.5 and 5 eV, but rises to 39 μm² per μm³ by 5 eV. The sphere's plasmon needs ε₁ near −3.5 and a small ε₂.", "From 3.69 eV to 4.63 eV, ε₁ is negative for one polarisation and positive for another, and that is the widest of several such stretches. But to count as hyperbolic it has to be larger in size than ε₂ in both, and no such range is 0.05 eV wide. Within that stretch it comes nearest at 3.88 eV, where ε is −1.1 + 14i along a, −5.2 + 23i along b and 2.1 + 12i along c."]}, "run_times": {"this_property": ["r²SCAN single point with independent-particle optics (6 atoms, 8×8×8 k-mesh, 87 bands, k·p interpolation between the k-points): 69 s on 4 vCPUs (AMD EPYC)."]}}